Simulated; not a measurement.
{"formula": "CsSbF4", "space_group": "Pbam", "property": "point defect", "of": {"defect": "interstitial H"}, "method": {"name": "HSE06 supercell at one k-point, with the atoms held where r²SCAN left them after a search in PBEsol, and corrected for its size", "program": "VASP 6.6.1, with our DFT code for the band gap and the permittivities, and pydefect 0.10.1 for the correction", "known_error": "Hydrogen's levels were 0.09 eV from measured ones on average in eight semiconductors, though in wide gaps it came out deep where a shallow state is also seen."}, "notes": ["Charges from +1 to −1 were calculated, in a supercell of 96 atoms whose images lie 11.5 Å apart. There, at one mean-value k-point, away from Γ, VASP relaxed eleven defect structures with PBEsol, and then, with r²SCAN, the best at each charge that the defect held. A relaxation stops, often at its first step in the second functional, once it is predicted to gain under 4 meV more in the first or 8 meV in the second, and that gain is counted. One that runs out of steps may have up to 50 meV left. The size correction (after Kumagai and Oba) uses a static permittivity of 7.0 to 15.1 by axis.", "Only its likeliest places were calculated, so a lower one may have been missed. Only the nearest neighbours are listed, so longer bonds may be left out.", "The remaining notes are on the crystal's structure and ground state.", "The gap of a halide in r²SCAN is typically 25 to 35% too narrow, by our tests."], "caution": "Some of these results are doubtful; see the notes after them.", "structure": {"cell": {"a": 9.619, "b": 15.702, "c": 6.342}, "sites": [["Cs", "4g", 0.0914, 0.1155, 0], ["Cs", "4h", 0.1384, 0.7624, 0.5], ["Sb", "4g", 0.0292, 0.3712, 0], ["Sb", "4h", 0.2129, 0.499, 0.5], ["F", "4g", 0.112, 0.7182, 0], ["F", "4h", 0.1627, 0.0966, 0.5], ["F", "8i", 0.1106, 0.2949, 0.2236], ["F", "8i", 0.1237, 0.5857, 0.2442], ["F", "8i", 0.1596, 0.9524, 0.2796]], "relaxed_in": "r²SCAN", "starting_structure": "a measured one from the Crystallography Open Database"}, "values": {"host_band_gap_eV": 5.84, "stable_charges": [1, -1], "transition_levels": [{"charges": "+1/-1", "above_valence_band_eV": 3.39, "below_conduction_band_eV": 2.45}]}, "ground_state": {"method": "r²SCAN", "program": "our DFT code", "energy_above_hull_meV_per_atom": 0, "magnetic_order": "none"}, "notes_on_the_results": {"notes": ["VASP then ran HSE06 on three of the defect's structures and on the perfect cell, with the atoms held. Those are the states that were stable in r²SCAN or might become so, and the hybrid hasn't tested any other charge. The valence-band top is the perfect cell's highest level, moved by r²SCAN's step from its k-point to the true top, and the gap of 5.8 eV is HSE06's by our DFT code. These values leave out spin–orbit coupling, which narrows the ground state's gap by 0.06 eV.", "As the Fermi level rises through the gap, the defect's charge goes from +1 to −1. (+1/−1) lies 3.39 eV above the valence-band top and 2.45 eV below the conduction-band bottom. It takes more than one electron at once (negative U), and there the charge 0 lies 0.85 eV higher.", "Counting from the valence-band top, the study from r²SCAN's energies, in the same gap, has (+1/−1) at 3.27 eV.", "At a charge of +1, it has 2 F at 1.14 Å, and one F atom has moved 0.8 Å towards it. At a charge of −1, it has 1 Sb at 1.70 Å, and 3 F atoms have moved 0.9 Å off their sites.", "HSE06 often makes so wide a gap too narrow, by a few tenths of an eV or, in the widest, by over 2 eV, so levels may lie further from one edge or both than is given, and one just inside the true gap may be missed."]}, "run_times": {"this_property": ["Our DFT code, r²SCAN single point (48 atoms, 12 k-points): 34 s on 4 vCPUs (Intel Xeon).", "Our DFT code, HSE06 single point with band energies (48 atoms, 6 k-points, bands at 3 k-points): 5.5 min on 32 vCPUs (Intel Xeon).", "Our DFT code, r²SCAN single point with band energies (48 atoms, 30 k-points, bands at 4 k-points): 24 s on 16 vCPUs (Intel Xeon).", "Our DFT code, r²SCAN DFPT Γ-point phonons, permittivity and Born charges with their ground state (48 atoms, 12 k-points, further k-points of its own for the field's response): 5.9 min on 16 vCPUs (Intel Xeon).", "pydefect, finite-size charge corrections, 13 runs: 2 to 7 s each on 4 vCPUs, summing to 33 s.", "Its runs, timed or not, include those on the perfect crystal, and the semilocal search for the defect's structures."]}}